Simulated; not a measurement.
{"formula": "LaY3Ni8", "space_group": "R3m", "property": "electric field gradients and quadrupole couplings", "method": {"name": "r²SCAN", "program": "our DFT code", "known_error": "In our tests on 74 crystals, 83 quadrupole couplings of various elements lay typically 10% from the measured ones, and within 25% four times in five, though small ones can be far off."}, "notes": ["The gradients are for atoms at rest. Vzz is the tensor's principal value of largest size. A coupling is the size of eQVzz/h, for the isotope's tabulated quadrupole moment Q (Stone, IAEA, INDC(NDS)-0833, 2021). A site's number counts its element's sites in the structure's order.", "The gradient at Ni1, Ni2, Ni3 and Ni4 is less sure than the known error says. In our repeats of gradients over 0.3 × 10²¹ V/m² that passed our other checks, our DFT code's and VASP's sizes differed by over a quarter at 17 of 48 sites of Ni and 12 of 44 of Ir, against 4% of all others."], "structure": {"cell": {"a": 5.069, "c": 24.827}, "sites": [["La", "3a", 0, 0, 0], ["Y", "3a", 0, 0, 0.1257], ["Y", "3a", 0, 0, 0.5004], ["Y", "3a", 0, 0, 0.6249], ["Ni", "3a", 0, 0, 0.3123], ["Ni", "3a", 0, 0, 0.8128], ["Ni", "9b", 0.1662, 0.8338, 0.3976], ["Ni", "9b", 0.1684, 0.8316, 0.8947]], "relaxed_in": "r²SCAN", "starting_structure": "a calculated one from the Alexandria database"}, "values": {"sites": {"La": {"Vzz_1e21_V_per_m2": -0.72, "asymmetry": 0.0, "Vzz_axis": "along c (towards a neighbouring Y)", "isotope": "139La", "quadrupole_coupling_size_MHz": 3.59, "highest_NQR_line_MHz": 0.77}, "Y1": {"Vzz_1e21_V_per_m2": 1.88, "asymmetry": 0.0}, "Y2": {"Vzz_1e21_V_per_m2": 0.44, "asymmetry": 0.0}, "Y3": {"Vzz_1e21_V_per_m2": -1.73, "asymmetry": 0.0}, "Ni1": {"Vzz_1e21_V_per_m2": -4.34, "asymmetry": 0.0, "isotope": "61Ni", "quadrupole_coupling_size_MHz": 17.0, "highest_NQR_line_MHz": 8.5}, "Ni2": {"Vzz_1e21_V_per_m2": -2.22, "asymmetry": 0.0, "isotope": "61Ni", "quadrupole_coupling_size_MHz": 8.68, "highest_NQR_line_MHz": 4.34}, "Ni3": {"Vzz_1e21_V_per_m2": -3.35, "asymmetry": 0.32, "isotope": "61Ni", "quadrupole_coupling_size_MHz": 13.1, "highest_NQR_line_MHz": 6.68}, "Ni4": {"Vzz_1e21_V_per_m2": -3.16, "asymmetry": 0.39, "isotope": "61Ni", "quadrupole_coupling_size_MHz": 12.4, "highest_NQR_line_MHz": 6.35}}}, "ground_state": {"method": "r²SCAN", "program": "our DFT code", "energy_above_hull_meV_per_atom": 16, "magnetic_order": "none"}, "notes_on_the_results": {"notes": ["At Y1, Y2, Y3, Ni1, Ni2, Ni3 and Ni4, a coarser mesh of k-points may change the gradient by up to a quarter, or by 0.04 × 10²¹ V/m² where it is small."]}, "run_times": {"this_property": ["Our DFT code, r²SCAN single point with electric field gradients (12 atoms, 1,323 k-points): 30 s on 16 vCPUs (AMD EPYC).", "Our DFT code, r²SCAN single point with electric field gradients (12 atoms, 500 k-points): 65 s on 4 vCPUs (AMD EPYC).", "Together these used 12 vCPU-minutes."]}}